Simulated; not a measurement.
{"title": "The residual resistivity of W (bcc) with Ge on sites of W, 3.0 for each 100 of all its sites", "composition, at.%": {"W": 97.0, "Ge": 3.0}, "the perfect crystal": "W (bcc), Im-3m (229)", "series": ["The residual resistivity of W (bcc) with Ge on sites of W", "The residual resistivity of W (bcc) with defects, about 3 for each 100 of all the crystal's sites", "The residual resistivity of metals with Ge on sites of the host, about 3 for each 100 of all the crystal's sites"], "method": "The Kubo–Greenwood formula, summed by our own script on the levels and velocities of plane-wave PAW DFT in VASP 6.6.1, in r²SCAN, PBEsol and LDA, all on structures that PBEsol relaxed at 400 eV on 2×2×2 k-points. Each method has one self-consistent run on each cell, on 8 other inequivalent k-points, at 400 eV, with a Gaussian smearing of 0.1 eV and the PBE PAW datasets Ge and W. The runs have no spin, and no moments were tried. A periodic cell conducts perfectly by itself, so each one's conductivity, as a mean over directions, was summed with an added scattering rate η of 0.1 to 0.5 eV (a Lorentzian's half width), and fitted to 1/(ρ + aη) + cη. The result is the cells' mean ρ, and the extrapolation is our own. The atoms are at rest, so it leaves out phonons, as well as grain boundaries, surfaces, spin–orbit coupling and localisation beyond the cell.", "structures found by": "Three supercells of different shapes each had 200 W sites. In each, 6 random W atoms were replaced by Ge. Each cell was shaken and relaxed on the learned potential PET-MAD, and PBEsol then relaxed its atoms and its cell. The disorder is frozen in, and wasn't annealed. We didn't calculate whether the crystal would hold so much, or would hold it in this form, so a real film may instead have other defects, clusters or a second phase.", "our tests": "We compared about 680 of our results with about 3 defects for each 100 sites, in PBEsol, with the dilute limit by another method and program, which they needn't match exactly. In hosts with ample carriers, about 530 defects with no spin gave a median of 0.99 times that limit, with four fifths between 0.78 and 1.22 times, and all between 0.3 and 2.5. Another 70 weak scatterers, whose limit is under 5 µΩ·cm, gave 0.8 to 2.3 times, and 34 that were run with spin 0.2 to 1.9. In semimetals and other hosts with few carriers, 46 gave 0.1 to 3.3 times. That leaves out the cases that we call unresolved and ten whose guests lay in another place, and no larger amount was compared. The functionals share these errors, so their spread is no bound on them.", "lab check": "This method narrowly passed its lab check on crystals. r²SCAN (or PBEsol, for three with moments) was off by a factor of 1.32 on average, where our limit for passing is 1.35, against the measured residual resistivities of 21 crystals with 2 to 26% of vacancies or solutes. It gave 0.6 to 1.3 times the measured value, but 3.5 times for one nitride whose perfect crystal is unstable. It put in the right order all ten pairs that differ only in amount, and whose measured values differ by over 20%. None had interstitials or exchanged atoms, and none was of NiAl, TiN, Ru, Mo, Rh or Ir.", "doubts": ["Spin–orbit coupling, which these values lack, raised the resistivity of a lone defect of their sort by 50% in our other runs."], "results": {"r²SCAN": {"the residual resistivity, in µΩ·cm": 30.3, "the same from each cell alone, µΩ·cm": [33.0, 24.9, 33.0], "the same from η of 0.2 to 0.6 eV, µΩ·cm": 33.6, "the same for the perfect crystal, which should give zero, µΩ·cm": 0.1, "states at the Fermi level, per eV and atom": 0.38, "the perfect crystal's states there": 0.4}, "PBEsol": {"the residual resistivity, in µΩ·cm": 25.6, "the same from each cell alone, µΩ·cm": [27.0, 25.2, 24.7], "the same from η of 0.2 to 0.6 eV, µΩ·cm": 28.6, "the same for the perfect crystal, which should give zero, µΩ·cm": 0.1, "states at the Fermi level, per eV and atom": 0.44, "the perfect crystal's states there": 0.44}, "LDA": {"the residual resistivity, in µΩ·cm": 24.2, "the same from each cell alone, µΩ·cm": [25.1, 24.2, 23.4], "the same from η of 0.2 to 0.6 eV, µΩ·cm": 27.0, "the same for the perfect crystal, which should give zero, µΩ·cm": 0.1, "states at the Fermi level, per eV and atom": 0.45, "the perfect crystal's states there": 0.45}}, "the methods' range, as % of their mean": 23, "the resistivity over the number of defects for each 100 of all the sites, µΩ·cm": {"r²SCAN": 10, "PBEsol": 8.5, "LDA": 8.1}, "each element's rough share of the states at the Fermi level within the atoms' spheres, in r²SCAN, %": {"W": 99, "Ge": 1}, "the relaxed cells, in PBEsol": {"density, g/cm³": 19.3, "the perfect crystal's density, g/cm³": 19.7, "swelling over the perfect crystal with as many sites, % by volume (unsure by 0.5 points or more)": -0.2, "the largest principal strain of any cell against the perfect crystal, at equal volumes, % (unsure by up to 2 points)": 0.1, "rms move of the atoms from their sites, Å": 0.01, "shortest and typical distance from an atom of the first element to the nearest of the second, Å": {"Ge–Ge": [2.88, 5.32], "Ge–W": [2.67, 2.73], "W–W": [2.67, 2.71]}}, "the first cell": {"vectors, Å": [[-3.137, -6.284, -12.572], [3.135, -12.571, 6.288], [-14.146, -1.577, 4.724]], "atoms, Å": [["Ge", -7.86, -11.0, -4.71], ["Ge", -9.43, -15.71, 0.0], ["Ge", -4.73, -11.0, 1.58], ["Ge", -12.57, -6.28, 3.15], ["Ge", -9.47, -3.2, 3.2], ["Ge", -7.82, -1.53, 1.54], ["W", -9.44, -18.85, -3.13], ["W", -7.86, -17.28, -4.72], ["W", -6.29, -15.71, -6.28], ["W", -6.28, -18.84, -3.13], ["W", -4.72, -17.28, -4.71], ["W", -3.15, -15.71, -6.28], ["W", -1.58, -14.14, -7.85], ["W", -1.57, -17.29, -4.71], ["W", -14.14, -14.15, -4.7], ["W", -12.58, -12.58, -6.27], ["W", -14.15, -17.29, -1.56], ["W", -12.57, -15.72, -3.14], ["W", -11.0, -14.14, -4.72], ["W", -9.44, -12.59, -6.3], ["W", -7.86, -11.0, -7.85], ["W", -6.29, -9.43, -9.43], ["W", -4.72, -7.86, -11.0], ["W", -12.57, -18.87, 0.01], ["W", -11.01, -17.3, -1.58], ["W", -9.43, -15.72, -3.12], ["W", -7.86, -14.14, -4.71], ["W", -6.28, -12.59, -6.29], ["W", -4.72, -11.0, -7.85], ["W", -3.14, -9.43, -9.42], ["W", -7.85, -17.3, -1.58], ["W", -6.29, -15.71, -3.13], ["W", -4.72, -14.14, -4.71], ["W", -3.14, -12.57, -6.28], ["W", -1.57, -11.0, -7.87], ["W", -4.72, -17.29, -1.57], ["W", -3.15, -15.71, -3.14], ["W", -1.56, -14.14, -4.71], ["W", -0.01, -15.71, -3.14], ["W", -15.72, -9.43, -6.27], ["W", -14.15, -7.86, -7.84], ["W", -14.14, -11.0, -4.7], ["W", -12.58, -9.43, -6.29], ["W", -10.99, -7.86, -7.85], ["W", -14.14, -14.15, -1.56], ["W", -12.57, -12.58, -3.13], ["W", -10.99, -11.01, -4.7], ["W", -9.45, -9.42, -6.29], ["W", -7.86, -7.86, -7.86], ["W", -6.28, -6.28, -9.42], ["W", -12.56, -15.72, 0.01], ["W", -11.01, -14.13, -1.58], ["W", -9.44, -12.59, -3.12], ["W", -6.28, -9.42, -6.3], ["W", -4.72, -7.86, -7.86], ["W", -3.13, -6.28, -9.43], ["W", -11.01, -17.3, 1.59], ["W", -7.84, -14.13, -1.58], ["W", -6.28, -12.59, -3.13], ["W", -4.73, -11.0, -4.7], ["W", -3.14, -9.43, -6.28], ["W", -1.57, -7.85, -7.85], ["W", -7.85, -17.3, 1.59], ["W", -6.31, -15.72, 0.0], ["W", -4.72, -14.14, -1.57], ["W", -3.14, -12.57, -3.14], ["W", -1.58, -11.0, -4.71], ["W", -3.15, -15.72, 0.01], ["W", -1.58, -14.14, -1.57], ["W", -0.01, -12.57, -3.14], ["W", 0.0, -15.71, 0.0], ["W", -14.14, -7.87, -4.71], ["W", -12.57, -6.28, -6.28], ["W", -14.14, -11.0, -1.56], ["W", -12.58, -9.44, -3.15], ["W", -11.0, -7.86, -4.71], ["W", -9.44, -6.29, -6.28], ["W", -12.57, -12.57, 0.01], ["W", -11.0, -11.0, -1.56], ["W", -9.44, -9.41, -3.12], ["W", -7.86, -7.87, -4.71], ["W", -6.29, -6.28, -6.28], ["W", -4.71, -4.71, -7.85], ["W", -12.58, -15.72, 3.16], ["W", -11.02, -14.13, 1.59], ["W", -9.44, -12.59, 0.01], ["W", -7.86, -11.0, -1.58], ["W", -6.27, -9.42, -3.13], ["W", -4.71, -7.85, -4.71], ["W", -3.14, -6.29, -6.28], ["W", -9.43, -15.72, 3.14], ["W", -7.85, -14.13, 1.59], ["W", -6.31, -12.59, 0.0], ["W", -4.72, -11.0, -1.55], ["W", -3.14, -9.43, -3.14], ["W", -1.57, -7.85, -4.71], ["W", -6.29, -15.72, 3.15], ["W", -4.72, -14.13, 1.58], ["W", -3.14, -12.58, -0.01], ["W", -1.57, -11.0, -1.57], ["W", -14.14, -11.01, 1.58], ["W", -1.57, -14.14, 1.57], ["W", 0.0, -12.57, 0.0], ["W", 1.57, -14.14, 1.58], ["W", -15.71, -6.29, -3.14], ["W", -14.14, -7.86, -1.57], ["W", -12.57, -6.29, -3.13], ["W", -12.57, -9.43, 0.01], ["W", -11.0, -7.85, -1.57], ["W", -9.43, -6.28, -3.14], ["W", -7.85, -4.71, -4.71], ["W", -12.57, -12.57, 3.15], ["W", -10.99, -11.0, 1.58], ["W", -9.44, -9.44, 0.01], ["W", -7.86, -7.86, -1.56], ["W", -6.29, -6.28, -3.13], ["W", -4.71, -4.71, -4.71], ["W", -11.0, -14.15, 4.73], ["W", -9.44, -12.57, 3.16], ["W", -7.85, -11.0, 1.57], ["W", -6.31, -9.41, 0.0], ["W", -4.72, -7.86, -1.57], ["W", -3.15, -6.29, -3.14], ["W", -1.57, -4.71, -4.72], ["W", -9.44, -15.72, 6.29], ["W", -7.86, -14.14, 4.73], ["W", -6.31, -12.59, 3.15], ["W", -3.14, -9.41, -0.01], ["W", -1.58, -7.86, -1.57], ["W", -4.72, -14.14, 4.72], ["W", -3.14, -12.59, 3.16], ["W", -1.59, -11.0, 1.58], ["W", 0.0, -9.43, 0.0], ["W", -1.58, -14.14, 4.71], ["W", 0.0, -12.57, 3.15], ["W", 1.56, -11.0, 1.57], ["W", -14.14, -4.72, -1.56], ["W", -14.16, -7.87, 1.57], ["W", -12.57, -6.28, 0.03], ["W", -10.99, -4.71, -1.57], ["W", -12.58, -9.42, 3.15], ["W", -10.99, -7.88, 1.56], ["W", -9.43, -6.29, 0.01], ["W", -7.86, -4.72, -1.57], ["W", -6.29, -3.15, -3.14], ["W", -11.0, -11.01, 4.72], ["W", -9.44, -9.42, 3.15], ["W", -7.86, -7.86, 1.58], ["W", -6.29, -6.28, 0.01], ["W", -4.71, -4.71, -1.56], ["W", -3.15, -3.14, -3.14], ["W", -11.0, -14.15, 7.87], ["W", -9.43, -12.58, 6.3], ["W", -7.86, -11.0, 4.73], ["W", -6.31, -9.42, 3.17], ["W", -4.72, -7.87, 1.57], ["W", -3.15, -6.28, 0.01], ["W", -1.56, -4.72, -1.57], ["W", -7.86, -14.14, 7.86], ["W", -6.29, -12.56, 6.28], ["W", -4.72, -11.0, 4.7], ["W", -3.14, -9.41, 3.16], ["W", -1.57, -7.85, 1.57], ["W", -0.02, -6.3, 0.01], ["W", -3.13, -12.55, 6.28], ["W", -1.58, -11.0, 4.72], ["W", 0.0, -9.43, 3.14], ["W", 0.0, -12.57, 6.29], ["W", 1.57, -11.0, 4.71], ["W", -14.16, -4.71, 1.57], ["W", -11.0, -4.71, 1.56], ["W", -9.44, -3.15, 0.0], ["W", -12.58, -9.43, 6.3], ["W", -10.99, -7.88, 4.74], ["W", -9.45, -6.28, 3.15], ["W", -7.85, -4.72, 1.57], ["W", -6.28, -3.14, -0.01], ["W", -11.0, -11.01, 7.87], ["W", -9.43, -9.43, 6.29], ["W", -7.85, -7.87, 4.73], ["W", -6.31, -6.28, 3.14], ["W", -4.72, -4.72, 1.58], ["W", -3.15, -3.14, 0.01], ["W", -1.56, -1.57, -1.57], ["W", -9.44, -12.59, 9.44], ["W", -7.86, -11.0, 7.86], ["W", -6.29, -9.43, 6.3], ["W", -4.72, -7.85, 4.72], ["W", -3.15, -6.28, 3.14], ["W", -1.58, -4.72, 1.57], ["W", -0.02, -3.13, 0.02], ["W", -1.58, -7.86, 4.71], ["W", -0.01, -6.29, 3.15], ["W", -12.57, -3.16, 3.16], ["W", -12.58, -6.29, 6.29], ["W", -11.01, -4.73, 4.76], ["W", -7.85, -4.73, 4.74], ["W", -6.29, -3.15, 3.14], ["W", -4.72, -1.57, 1.57], ["W", 3.13, -12.57, 6.29]]}, "run_times": ["relaxations with the learned potential PET-MAD, and not DFT, 4 runs (200 atoms): 19 to 29 s each on 4 vCPUs (AMD EPYC, Intel Xeon).", "PBEsol relaxation, in VASP, 4 runs (200 atoms): 775 to 1,916 s each on 32 vCPUs (AMD EPYC).", "r²SCAN single point with optical matrix elements, in VASP, 6 runs (200 atoms): 1,560 to 2,554 s each on 32 vCPUs (AMD EPYC, Intel Xeon).", "PBEsol single point with optical matrix elements, in VASP, 6 runs (200 atoms): 1,462 to 2,338 s each on 32 vCPUs (AMD EPYC, Intel Xeon).", "LDA single point with optical matrix elements, in VASP, 6 runs (200 atoms): 1,051 to 1,791 s each on 32 vCPUs (AMD EPYC, Intel Xeon)."]}